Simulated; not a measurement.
{"formula": "Sc6CN2", "space_group": "C2/m", "property": "Bader charges", "method": {"name": "r²SCAN, with Bader's analysis of the density", "program": "our DFT code", "known_error": "In our tests on over 100 crystals, our DFT code's and VASP's mean charges of an element differed by 0.01 e in the median, and by about 0.3 e at most, in perchlorates, where our DFT code's match a calculation with all the electrons."}, "notes": ["Sites are numbered by element in the order of the structure's list, and are given only where an element's atoms differ by 0.05 e or more.", "A Bader charge is not an oxidation state: in a salt it's usually smaller, and in an alloy it also counts how the atoms share the space.", "Our own script averages the atoms' charges, and gives any maximum of the density on a bond between two like atoms of a non-metal or metalloid to those atoms.", "Electrons between the atoms, as in an electride, count as an atom's unless the density has a maximum there."], "values": {"mean_charges_e": {"Sc": 1.4, "C": -2.36, "N": -2.06}, "charges_of_unlike_sites_e": {"Sc1": 1.4, "Sc2": 1.36, "Sc3": 1.44}, "mean_basin_volumes_Å3": {"Sc": 13.4, "C": 18.2, "N": 15.4}, "electrons_outside_the_atoms_per_formula_unit": 1.92}, "structure": {"cell": {"a": 14.286, "b": 3.256, "c": 6.57, "beta": 104.06}, "sites": [["Sc", "4i", 0.1626, 0, 0.0983], ["Sc", "4i", 0.1722, 0, 0.5711], ["Sc", "4i", 0.4947, 0, 0.7598], ["C", "2a", 0, 0, 0], ["N", "4i", 0.3315, 0, 0.6635]], "relaxed_in": "r²SCAN", "starting_structure": "a calculated one from the Alexandria database"}, "ground_state": {"method": "r²SCAN", "program": "our DFT code", "energy_above_hull_meV_per_atom": 22, "magnetic_order": "none"}, "notes_on_the_results": {"notes": ["The density has maxima away from the nuclei, whose 1.92 electrons per formula unit belong to no atom.", "The basins leave out 13% of the cell, where the density is under 0.001 electrons per bohr³ or belongs to no atom."]}, "run_times": {"this_property": ["Our DFT code, r²SCAN single point with Bader charges (9 atoms, 600 k-points): 10 s on 16 vCPUs (AMD EPYC)."]}}